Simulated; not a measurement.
{"formula": "ZnGa2Se4", "space_group": "P-42m", "property": "phonon spectrum", "method": {"name": "harmonic phonons by finite displacements in r²SCAN", "program": "The DFT code for the forces and phonopy 4.13 for the interpolation, with our own scripts for the force constants and sums", "known_error": "In our tests of r²SCAN on insulators without moments, the highest optical frequency at Γ, without any longitudinal shift, was typically 1.3% from the measured one (91 crystals) and the entropy at 298 K 1.2% (62), with nine in ten within about 6 and 4%, but one soft polar mode was 30% too low."}, "notes": ["The force constants are from frozen waves at 6 distinct wavevectors, on a superlattice that is at least 10 Å across.", "The LO–TO splitting is from Born charges and ε∞ found by perturbation theory with r²SCAN.", "The optical frequencies at Γ are without the shift of the longitudinal modes.", "The sums over the modes are given whether or not the crystal survives to each temperature, and leave out anharmonicity and thermal expansion.", "An instability between the calculated wavevectors could be missed, as could a weak one to a uniform strain.", "The Debye temperature is that of a Debye spectrum with the same mean frequency, and can lie far from the usual one, which rests on the sound waves.", "The dispersion's lines are in the reciprocal axes of the conventional cell, and run from Γ up to the wave that doubles the primitive cell. A point with * is interpolated, which is least sure for the lowest branches, and can make a real mode imaginary. At ζ = 0 the longitudinal modes have their shift for that direction.", "The remaining notes are on the crystal's structure and ground state.", "The gap in r²SCAN is typically 20 to 30% too narrow, by our tests."], "caution": "The crystal's structure or ground state is in some doubt; see the notes after the results.", "values": {"has_imaginary_modes": false, "highest_frequency_cm-1": 293, "optical_frequencies_at_gamma_cm-1": [77, 77, 82, 95, 107, 107, 162, 191, 204, 204, 211, 211, 214, 214, 233, 246, 246, 271], "highest_longitudinal_frequency_at_gamma_cm-1": 292, "frequencies_at_zone_boundary_cm-1": {"A": [44, 48, 48, 67, 71, 71, 71, 81, 155, 192, 193, 193, 194, 212, 214, 214, 225, 235, 254, 254, 254], "M": [50, 65, 65, 76, 87, 87, 97, 103, 133, 159, 176, 176, 211, 211, 212, 217, 231, 232, 235, 263, 263], "R": [53, 65, 76, 79, 91, 92, 92, 119, 125, 164, 164, 172, 199, 201, 227, 229, 230, 238, 241, 246, 262], "Z": [54, 54, 73, 73, 77, 95, 114, 114, 115, 157, 160, 193, 206, 206, 217, 217, 222, 234, 234, 242, 293], "X": [58, 64, 74, 76, 86, 94, 102, 113, 124, 148, 165, 188, 194, 201, 219, 229, 233, 241, 242, 245, 270]}, "dispersion_cm-1": {"(ζ, 0, 0)": {"ζ = 0": [0, 0, 0, 77, 78, 82, 95, 107, 109, 162, 191, 204, 204, 211, 212, 214, 233, 233, 246, 269, 271], "ζ = 1/8*": [19, 22, 29, 79, 80, 82, 95, 108, 111, 160, 191, 196, 201, 210, 215, 217, 232, 235, 245, 268, 269], "ζ = 1/4*": [36, 41, 55, 80, 81, 86, 96, 110, 116, 156, 183, 192, 195, 208, 216, 224, 232, 240, 242, 260, 269], "ζ = 3/8*": [51, 57, 76, 77, 79, 91, 99, 112, 122, 151, 171, 190, 193, 204, 218, 228, 232, 240, 244, 250, 270], "ζ = 1/2": [58, 64, 74, 76, 86, 94, 102, 113, 124, 148, 165, 188, 194, 201, 219, 229, 233, 241, 242, 245, 270]}, "(ζ, ζ, 0)": {"ζ = 0": [0, 0, 0, 77, 78, 82, 95, 107, 109, 162, 191, 204, 204, 211, 212, 214, 233, 233, 246, 269, 271], "ζ = 1/8*": [20, 29, 45, 79, 82, 82, 95, 108, 113, 159, 192, 194, 195, 211, 216, 219, 232, 233, 249, 265, 268], "ζ = 1/4*": [36, 57, 76, 78, 82, 86, 99, 105, 123, 154, 179, 184, 194, 211, 217, 223, 232, 234, 252, 256, 263], "ζ = 3/8*": [48, 70, 71, 79, 84, 89, 95, 102, 131, 155, 175, 178, 202, 211, 214, 222, 233, 233, 243, 259, 262], "ζ = 1/2": [50, 65, 65, 76, 87, 87, 97, 103, 133, 159, 176, 176, 211, 211, 212, 217, 231, 232, 235, 263, 263]}, "(0, 0, ζ)": {"ζ = 0": [0, 0, 0, 77, 77, 82, 100, 107, 107, 162, 204, 204, 204, 211, 211, 214, 214, 233, 246, 246, 292], "ζ = 1/8*": [19, 19, 27, 77, 77, 84, 102, 107, 107, 161, 193, 202, 211, 211, 212, 214, 214, 235, 245, 245, 292], "ζ = 1/4*": [35, 35, 51, 77, 77, 89, 106, 110, 110, 158, 181, 198, 209, 209, 215, 215, 218, 238, 240, 240, 292], "ζ = 3/8*": [48, 48, 70, 75, 75, 93, 112, 112, 112, 156, 168, 195, 207, 207, 216, 216, 221, 236, 236, 241, 293], "ζ = 1/2": [54, 54, 73, 73, 77, 95, 114, 114, 115, 157, 160, 193, 206, 206, 217, 217, 222, 234, 234, 242, 293]}}, "density_of_states": {"bin_width_cm-1": 20, "percent_of_modes": [0, 1, 7, 12, 14, 5, 3, 4, 6, 9, 11, 14, 10, 4, 1]}, "mean_frequency_cm-1": 159, "mean_frequency_by_element_cm-1": {"Zn": 146, "Ga": 175, "Se": 154}, "debye_temperature_of_the_mean_frequency_K": 305, "widest_gap_cm-1": 0, "zero_point_energy_meV_per_atom": 29.6, "vibrational_free_energy_meV_per_atom": {"50 K": 29, "100 K": 24, "200 K": 4, "298 K": -28, "600 K": -169, "1000 K": -414}, "vibrational_entropy_J_per_K_mol_atoms": {"50 K": 4.5, "100 K": 12.9, "200 K": 26.4, "298 K": 35.5, "600 K": 52.4, "1000 K": 65.0}, "isochoric_heat_capacity_J_per_K_mol_atoms": {"50 K": 8.1, "100 K": 16.2, "200 K": 22.0, "298 K": 23.5, "600 K": 24.6, "1000 K": 24.8}, "isochoric_specific_heat_at_298_K_J_per_g_K": 0.317, "mean_on_site_force_constant_N_per_m": {"Zn": 98, "Ga": 152, "Se": 132}, "rms_displacement_along_one_axis_at_298_K_Å": {"Zn": 0.111, "Ga": 0.1, "Se": 0.099}, "rms_displacement_along_one_axis_at_0_K_Å": {"Zn": 0.048, "Ga": 0.044, "Se": 0.043}, "rms_displacement_by_axis_at_298_K_Å": {"Zn": {"c": 0.106, "perpendicular to c": 0.113}, "Ga": {"c": 0.105, "perpendicular to c": 0.098}, "Se": {"c": 0.098, "perpendicular to c": 0.099}}}, "measured": ["Measured on ZnGa2Se4 (phase not stated): heat capacity 166.6 J/(mol K), or 23.8 J/(K·mol of atoms) (300 K, smoothed values).", "Measured on ZnGa2Se4 (phase not stated): heat capacity 166.6 J/(mol K) (300 K, smoothed values).", "Measured on ZnGa2Se4 (alloy, I-42m): highest zone-centre phonon 260.4 cm⁻¹ (room-temperature Raman)."], "structure": {"cell": {"a": 5.463, "c": 5.635}, "sites": [["Zn", "1a", 0, 0, 0], ["Ga", "2f", 0.5, 0, 0.5], ["Se", "4n", 0.2659, 0.2659, 0.2394]], "relaxed_in": "r²SCAN", "starting_structure": "a calculated one from the Alexandria database"}, "ground_state": {"method": "r²SCAN", "program": "dft", "energy_above_hull_meV_per_atom": 9, "magnetic_order": "none"}, "notes_on_the_results": {"notes": ["The zone's boundary is listed only where a wave doubles the cell. The softest mode there has 56% of its kinetic energy on Se and 44% on Ga, and moves the atoms mostly perpendicular to c. Ga moves furthest.", "The spectrum has no gap wider than 6 cm⁻¹.", "The remaining notes are on the crystal's structure and ground state.", "The crystal lies 9 meV per atom above another structure of this formula, one from the Materials Project in space group I-4."]}, "run_times": {"this_property": ["r²SCAN single point, 32 runs: from 14 s (7 atoms, 128 k-points) to 51 s (14 atoms, 64 k-points) on 4 vCPUs (AMD EPYC), summing to 19 min.", "r²SCAN DFPT permittivity and Born charges with their ground state (7 atoms, 5×5×5 k-mesh, further k-points of its own for the field's response): 19 s on 16 vCPUs (AMD EPYC).", "phonopy, phonon spectrum and thermal properties from given force constants (7 atoms): 2 s on 4 vCPUs (AMD EPYC).", "phonopy, phonon density of states from given force constants (7 atoms): 2 s on 4 vCPUs (AMD EPYC).", "phonopy, phonon dispersion from given force constants (7 atoms): 2 s on 4 vCPUs (AMD EPYC).", "Together these used 83 vCPU-minutes."]}}